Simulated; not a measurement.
{"formula": "Sc8PdCu2", "space_group": "C2/m", "property": "electric field gradients and quadrupole couplings", "method": {"name": "r²SCAN", "program": "our DFT code", "known_error": "In our tests on 74 crystals, none a known magnet or with a U, 83 quadrupole couplings lay typically 10% from the measured ones, but small ones can be far off, and in four salts with nearly degenerate d orbitals Fe's Mössbauer splittings were mostly 1.6 to 3 times too large."}, "notes": ["The gradients are for atoms at rest. Vzz is the tensor's principal value of largest size. A coupling is the size of eQVzz/h, for the isotope's tabulated quadrupole moment Q (Stone, IAEA, INDC(NDS)-0833, 2021). A site's number counts its element's sites in the structure's order.", "The gradient at Pd is what is left of large parts that cancel. In our repeats of gradients over 0.3 × 10²¹ V/m² that passed our other checks, our DFT code's and VASP's sizes differed by over a quarter at 3 of 36 sites of Pd and 12 of 55 of Pt.", "The gradients are those of the magnetic state, whose order, uneven filling of the orbitals or slight distortion can give a site a gradient or an asymmetry that the structure's symmetry forbids. Where it makes a site's atoms differ, the largest is given. An NQR line leaves out the hyperfine field of that order, which would split it."], "caution": "Some of these results are doubtful; see the notes after them.", "values": {"sites": {"Sc1": {"Vzz_1e21_V_per_m2": 1.52, "asymmetry": 0.92, "isotope": "45Sc", "quadrupole_coupling_size_MHz": 8.08, "highest_NQR_line_MHz": 1.57}, "Sc2": {"Vzz_1e21_V_per_m2": -2.07, "asymmetry": 0.12, "isotope": "45Sc", "quadrupole_coupling_size_MHz": 11.0, "highest_NQR_line_MHz": 2.36}, "Sc3": {"Vzz_1e21_V_per_m2": -1.48, "asymmetry": 0.31, "isotope": "45Sc", "quadrupole_coupling_size_MHz": 7.9, "highest_NQR_line_MHz": 1.68}, "Sc4": {"Vzz_1e21_V_per_m2": 1.52, "asymmetry": 0.46, "isotope": "45Sc", "quadrupole_coupling_size_MHz": 8.1, "highest_NQR_line_MHz": 1.7}, "Pd": {"Vzz_1e21_V_per_m2": 2.37, "asymmetry": 0.85, "isotope": "105Pd", "quadrupole_coupling_size_MHz": 37.8, "highest_NQR_line_MHz": 10.2}, "Cu": {"Vzz_1e21_V_per_m2": -4.08, "asymmetry": 0.49, "Vzz_axis": "along b", "isotope": "63Cu", "quadrupole_coupling_size_MHz": 21.7, "highest_NQR_line_MHz": 11.3}}}, "structure": {"cell": {"a": 16.02, "b": 4.738, "c": 6.309, "beta": 108.92}, "sites": [["Sc", "4i", 0.0938, 0, 0.4553], ["Sc", "4i", 0.1715, 0, 0.9778], ["Sc", "4i", 0.3038, 0, 0.6853], ["Sc", "4i", 0.4692, 0, 0.2184], ["Pd", "2a", 0, 0, 0], ["Cu", "4i", 0.3194, 0, 0.2922]], "relaxed_in": "r²SCAN", "starting_structure": "a calculated one from the Alexandria database"}, "ground_state": {"method": "r²SCAN", "program": "our DFT code", "energy_above_hull_meV_per_atom": 25, "magnetic_order": "antiferromagnetic", "kind_of_order_is_decided_in_this_method": false}, "notes_on_the_results": {"notes": ["By Löwdin's projections, Cu's d orbitals hold 9.63 electrons, and dxy + dx²−y² − (dxz + dyz)/2 − dz² is 0.00, with z along the axis of Vzz. These counts move charge from anions to cations, so they compare only between sites with like neighbours, and to about 0.03 electron. A positive imbalance makes Vzz more positive, but uneven p orbitals, which aren't counted, often outweigh it.", "At Sc1, Sc2, Sc3, Sc4 and Pd, a coarser mesh of k-points may change the gradient by up to a quarter, or by 0.04 × 10²¹ V/m² where it is small.", "Where the asymmetry is near 1, Vzz's sign and axis say little.", "The remaining notes are on the crystal's structure and ground state.", "The magnetic order is undecided, since the lowest states are too close to rank with confidence. DFT often gives a metal weak moments that the real one lacks, so this one's may not be real."]}, "run_times": {"this_property": ["Our DFT code, r²SCAN single point with electric field gradients, 2 runs (22 atoms, spin-polarised): 2.8 min (216 k-points) and 6.0 min (432 k-points) on 16 vCPUs (AMD EPYC).", "Our DFT code, r²SCAN single point (22 atoms, 216 k-points, spin-polarised): 3.6 min on 16 vCPUs (AMD EPYC).", "Together these used 3.3 vCPU-hours."]}}